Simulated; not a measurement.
{"series": "A free film of polar orthorhombic (Pca2₁) ZrO2 with (010) faces, 6 layers of cations thick, at its crystal's own lattice, with n × (HCl taken up) on each face of the cell", "what_changes": "the number n", "about": "These values are gathered from the members' own records, and the series may have further members that aren't given here. A pair of members is compared in the methods that have both. The methods disagree on it if two put it in opposite orders, each by more than any stated margin, and it's otherwise too close to tell if one is within that margin. Signs are counted likewise. A percentage is null where the mean size is within the margin. Agreement between methods doesn't show that they're right.", "quantities": [{"quantity": "the mean surface energy of its two faces, against free HCl at 0 K, in J/m²", "methods_and_checks": ["Single points, in VASP unless another code is named, on r²SCAN+rVV10 structures that the learned potential PET-MAD searched, at 0 K with static nuclei. One-shot HSE06 is HSE06's energy and levels on r²SCAN+rVV10's orbitals, without self-consistency. It hasn't been checked against measurements. A search with twice the effort, from another seed, found a lower form, by over 0.02 J/m², in 3 of 34 films with an ending or moved ions that keep their phase. The largest gain was 0.09 J/m², or 8% of their mean surface energy. The records give the forms so found, but a film with no such start may have missed as much."], "members": [{"member": "n = 1", "note": "The bare film that its change counts from is only metastable, 0.37 J/m² over one that has left the phase, in r²SCAN+rVV10.", "r²SCAN+rVV10": 0.781, "r²SCAN": 0.671, "PBEsol": 0.572, "LDA": 0.55, "one-shot HSE06": 0.638, "HSE06": 0.634}, {"member": "n = 2", "note": "The bare film that its change counts from is only metastable, 0.37 J/m² over one that has left the phase, in r²SCAN+rVV10.", "r²SCAN+rVV10": -0.318, "r²SCAN": -0.285, "PBEsol": -0.311, "LDA": -0.575, "one-shot HSE06": -0.189, "HSE06": -0.193}], "agreement": {"margin": 0.02, "all methods": {"on_each_member's_sign": {"agree": 2, "disagree": 0}, "on_each_pair's_order": {"agree": 1, "disagree": 0}}, "r²SCAN against r²SCAN+rVV10": {"on_each_member's_sign": {"agree": 2, "disagree": 0}, "on_each_pair's_order": {"agree": 1, "disagree": 0}, "mean_difference": -0.0385, "mean_absolute_difference_as_percent_of_the_mean_size": 13.0, "mean_absolute_difference_in_changes_between_members_as_percent_of_their_mean_size": 13.0}, "PBEsol against r²SCAN+rVV10": {"on_each_member's_sign": {"agree": 2, "disagree": 0}, "on_each_pair's_order": {"agree": 1, "disagree": 0}, "mean_difference": -0.101, "mean_absolute_difference_as_percent_of_the_mean_size": 19.7, "mean_absolute_difference_in_changes_between_members_as_percent_of_their_mean_size": 19.7}, "LDA against r²SCAN+rVV10": {"on_each_member's_sign": {"agree": 2, "disagree": 0}, "on_each_pair's_order": {"agree": 1, "disagree": 0}, "mean_difference": -0.244, "mean_absolute_difference_as_percent_of_the_mean_size": 44.4, "mean_absolute_difference_in_changes_between_members_as_percent_of_their_mean_size": 2.4}, "one-shot HSE06 against r²SCAN+rVV10": {"on_each_member's_sign": {"agree": 2, "disagree": 0}, "on_each_pair's_order": {"agree": 1, "disagree": 0}, "mean_difference": -0.007, "mean_absolute_difference_as_percent_of_the_mean_size": 24.7, "mean_absolute_difference_in_changes_between_members_as_percent_of_their_mean_size": 24.7}, "HSE06 against r²SCAN+rVV10": {"on_each_member's_sign": {"agree": 2, "disagree": 0}, "on_each_pair's_order": {"agree": 1, "disagree": 0}, "mean_difference": -0.011, "mean_absolute_difference_as_percent_of_the_mean_size": 24.7, "mean_absolute_difference_in_changes_between_members_as_percent_of_their_mean_size": 24.7}}}, {"quantity": "the film's energy over the compound's usual crystal, against free HCl at 0 K, in meV per cation", "methods_and_checks": ["Single points, in VASP unless another code is named, on r²SCAN+rVV10 structures that the learned potential PET-MAD searched, at 0 K with static nuclei. One-shot HSE06 is HSE06's energy and levels on r²SCAN+rVV10's orbitals, without self-consistency. It hasn't been checked against measurements. A search with twice the effort, from another seed, found a lower form, by over 0.02 J/m², in 3 of 34 films with an ending or moved ions that keep their phase. The largest gain was 0.09 J/m², or 8% of their mean surface energy. The records give the forms so found, but a film with no such start may have missed as much."], "members": [{"member": "n = 1", "note": "The bare film that its change counts from is only metastable, 0.37 J/m² over one that has left the phase, in r²SCAN+rVV10.", "r²SCAN+rVV10": 252.7, "r²SCAN": 237.0, "PBEsol": 211.7, "LDA": 193.6, "one-shot HSE06": 240.3, "HSE06": 239.4}, {"member": "n = 2", "note": "The bare film that its change counts from is only metastable, 0.37 J/m² over one that has left the phase, in r²SCAN+rVV10.", "r²SCAN+rVV10": -53.9, "r²SCAN": -29.6, "PBEsol": -34.6, "LDA": -120.3, "one-shot HSE06": 9.8, "HSE06": 8.8}], "agreement": {"margin": 3.0, "all methods": {"on_each_member's_sign": {"agree": 1, "disagree": 1}, "on_each_pair's_order": {"agree": 1, "disagree": 0}}, "r²SCAN against r²SCAN+rVV10": {"on_each_member's_sign": {"agree": 2, "disagree": 0}, "on_each_pair's_order": {"agree": 1, "disagree": 0}, "mean_difference": 4.3, "mean_absolute_difference_as_percent_of_the_mean_size": 13.0, "mean_absolute_difference_in_changes_between_members_as_percent_of_their_mean_size": 13.0}, "PBEsol against r²SCAN+rVV10": {"on_each_member's_sign": {"agree": 2, "disagree": 0}, "on_each_pair's_order": {"agree": 1, "disagree": 0}, "mean_difference": -10.9, "mean_absolute_difference_as_percent_of_the_mean_size": 19.7, "mean_absolute_difference_in_changes_between_members_as_percent_of_their_mean_size": 19.7}, "LDA against r²SCAN+rVV10": {"on_each_member's_sign": {"agree": 2, "disagree": 0}, "on_each_pair's_order": {"agree": 1, "disagree": 0}, "mean_difference": -62.8, "mean_absolute_difference_as_percent_of_the_mean_size": 40.9, "mean_absolute_difference_in_changes_between_members_as_percent_of_their_mean_size": 2.4}, "one-shot HSE06 against r²SCAN+rVV10": {"on_each_member's_sign": {"agree": 1, "disagree": 1}, "on_each_pair's_order": {"agree": 1, "disagree": 0}, "mean_difference": 25.7, "mean_absolute_difference_as_percent_of_the_mean_size": 24.8, "mean_absolute_difference_in_changes_between_members_as_percent_of_their_mean_size": 24.8}, "HSE06 against r²SCAN+rVV10": {"on_each_member's_sign": {"agree": 1, "disagree": 1}, "on_each_pair's_order": {"agree": 1, "disagree": 0}, "mean_difference": 24.7, "mean_absolute_difference_as_percent_of_the_mean_size": 24.8, "mean_absolute_difference_in_changes_between_members_as_percent_of_their_mean_size": 24.8}}}, {"quantity": "the film's gap, in eV", "methods_and_checks": ["Single points, in VASP unless another code is named, on r²SCAN+rVV10 structures that the learned potential PET-MAD searched, at 0 K with static nuclei. One-shot HSE06 is HSE06's energy and levels on r²SCAN+rVV10's orbitals, without self-consistency. The crystals' ionisation energies in HSE06, one-shot or self-consistent, against 9 from photoemission on oxides and GaN: 7% off on average (our mark is 10%), and 3 are too large in size; the changes between them are 71% off (mark 50%), and 24 of 27 go the right way. This missed our marks. A search with twice the effort, from another seed, found a lower form, by over 0.02 J/m², in 3 of 34 films with an ending or moved ions that keep their phase. The largest gain was 0.09 J/m², or 8% of their mean surface energy. The records give the forms so found, but a film with no such start may have missed as much. With hydrogen on the faces, the levels depend on which of several nearly tied arrangements is lowest. In 33 of our first 94 watered films with several forms, those within 0.1 eV of each other differed by over 0.5 eV in the vacuum's step, and by up to 1.9 eV, or 30% of an ionisation energy. One-shot gaps are wider than self-consistent ones by 10% in TiO2, 32% in CeO2, and within 5% of them in our other compounds that had both."], "members": [{"member": "n = 1", "note": "The bare film that its change counts from is only metastable, 0.37 J/m² over one that has left the phase, in r²SCAN+rVV10.", "r²SCAN+rVV10": 3.87, "one-shot HSE06": 5.02, "HSE06": 4.9}, {"member": "n = 2", "note": "The bare film that its change counts from is only metastable, 0.37 J/m² over one that has left the phase, in r²SCAN+rVV10.", "r²SCAN+rVV10": 3.76, "one-shot HSE06": 4.86, "HSE06": 4.68}], "agreement": {"margin": 0.05, "all methods": {"on_each_member's_sign": {"agree": 2, "disagree": 0}, "on_each_pair's_order": {"agree": 1, "disagree": 0}}, "one-shot HSE06 against r²SCAN+rVV10": {"on_each_member's_sign": {"agree": 2, "disagree": 0}, "on_each_pair's_order": {"agree": 1, "disagree": 0}, "mean_difference": 1.12, "mean_absolute_difference_as_percent_of_the_mean_size": 29.5, "mean_absolute_difference_in_changes_between_members_as_percent_of_their_mean_size": 45.5}, "HSE06 against r²SCAN+rVV10": {"on_each_member's_sign": {"agree": 2, "disagree": 0}, "on_each_pair's_order": {"agree": 1, "disagree": 0}, "mean_difference": 0.975, "mean_absolute_difference_as_percent_of_the_mean_size": 25.6, "mean_absolute_difference_in_changes_between_members_as_percent_of_their_mean_size": 100.0}}}, {"quantity": "the crystal's ionisation energy through the film's faces, as their mean, in eV", "methods_and_checks": ["Single points, in VASP unless another code is named, on r²SCAN+rVV10 structures that the learned potential PET-MAD searched, at 0 K with static nuclei. One-shot HSE06 is HSE06's energy and levels on r²SCAN+rVV10's orbitals, without self-consistency. The crystals' ionisation energies in HSE06, one-shot or self-consistent, against 9 from photoemission on oxides and GaN: 7% off on average (our mark is 10%), and 3 are too large in size; the changes between them are 71% off (mark 50%), and 24 of 27 go the right way. This missed our marks. A search with twice the effort, from another seed, found a lower form, by over 0.02 J/m², in 3 of 34 films with an ending or moved ions that keep their phase. The largest gain was 0.09 J/m², or 8% of their mean surface energy. The records give the forms so found, but a film with no such start may have missed as much. With hydrogen on the faces, the levels depend on which of several nearly tied arrangements is lowest. In 33 of our first 94 watered films with several forms, those within 0.1 eV of each other differed by over 0.5 eV in the vacuum's step, and by up to 1.9 eV, or 30% of an ionisation energy. One-shot gaps are wider than self-consistent ones by 10% in TiO2, 32% in CeO2, and within 5% of them in our other compounds that had both."], "members": [{"member": "n = 1", "note": "The bare film that its change counts from is only metastable, 0.37 J/m² over one that has left the phase, in r²SCAN+rVV10.", "r²SCAN+rVV10": 8.28, "one-shot HSE06": 9.03, "HSE06": 9.05}, {"member": "n = 2", "note": "The bare film that its change counts from is only metastable, 0.37 J/m² over one that has left the phase, in r²SCAN+rVV10.", "r²SCAN+rVV10": 8.73, "one-shot HSE06": 9.48, "HSE06": 9.53}], "agreement": {"margin": 0.05, "all methods": {"on_each_member's_sign": {"agree": 2, "disagree": 0}, "on_each_pair's_order": {"agree": 1, "disagree": 0}}, "one-shot HSE06 against r²SCAN+rVV10": {"on_each_member's_sign": {"agree": 2, "disagree": 0}, "on_each_pair's_order": {"agree": 1, "disagree": 0}, "mean_difference": 0.75, "mean_absolute_difference_as_percent_of_the_mean_size": 8.8, "mean_absolute_difference_in_changes_between_members_as_percent_of_their_mean_size": 0.0}, "HSE06 against r²SCAN+rVV10": {"on_each_member's_sign": {"agree": 2, "disagree": 0}, "on_each_pair's_order": {"agree": 1, "disagree": 0}, "mean_difference": 0.785, "mean_absolute_difference_as_percent_of_the_mean_size": 9.2, "mean_absolute_difference_in_changes_between_members_as_percent_of_their_mean_size": 6.7}}}, {"quantity": "the energy of the change from the bare film, against free HCl at 0 K, in eV for each (HCl taken up)", "methods_and_checks": ["Single points, in VASP unless another code is named, on r²SCAN+rVV10 structures that the learned potential PET-MAD searched, at 0 K with static nuclei. One-shot HSE06 is HSE06's energy and levels on r²SCAN+rVV10's orbitals, without self-consistency. It hasn't been checked against measurements. A search with twice the effort, from another seed, found a lower form, by over 0.02 J/m², in 3 of 34 films with an ending or moved ions that keep their phase. The largest gain was 0.09 J/m², or 8% of their mean surface energy. The records give the forms so found, but a film with no such start may have missed as much."], "members": [{"member": "n = 1", "note": "The bare film that its change counts from is only metastable, 0.37 J/m² over one that has left the phase, in r²SCAN+rVV10.", "r²SCAN+rVV10": -2.195, "r²SCAN": -1.995, "PBEsol": -1.904, "LDA": -2.308, "one-shot HSE06": -1.858, "HSE06": -1.861}, {"member": "n = 2", "note": "The bare film that its change counts from is only metastable, 0.37 J/m² over one that has left the phase, in r²SCAN+rVV10.", "r²SCAN+rVV10": -2.017, "r²SCAN": -1.797, "PBEsol": -1.691, "LDA": -2.096, "one-shot HSE06": -1.621, "HSE06": -1.622}], "agreement": {"margin": 0.03, "all methods": {"on_each_member's_sign": {"agree": 2, "disagree": 0}, "on_each_pair's_order": {"agree": 1, "disagree": 0}}, "r²SCAN against r²SCAN+rVV10": {"on_each_member's_sign": {"agree": 2, "disagree": 0}, "on_each_pair's_order": {"agree": 1, "disagree": 0}, "mean_difference": 0.21, "mean_absolute_difference_as_percent_of_the_mean_size": 10.0, "mean_absolute_difference_in_changes_between_members_as_percent_of_their_mean_size": 11.2}, "PBEsol against r²SCAN+rVV10": {"on_each_member's_sign": {"agree": 2, "disagree": 0}, "on_each_pair's_order": {"agree": 1, "disagree": 0}, "mean_difference": 0.308, "mean_absolute_difference_as_percent_of_the_mean_size": 14.6, "mean_absolute_difference_in_changes_between_members_as_percent_of_their_mean_size": 19.7}, "LDA against r²SCAN+rVV10": {"on_each_member's_sign": {"agree": 2, "disagree": 0}, "on_each_pair's_order": {"agree": 1, "disagree": 0}, "mean_difference": -0.096, "mean_absolute_difference_as_percent_of_the_mean_size": 4.6, "mean_absolute_difference_in_changes_between_members_as_percent_of_their_mean_size": 19.1}, "one-shot HSE06 against r²SCAN+rVV10": {"on_each_member's_sign": {"agree": 2, "disagree": 0}, "on_each_pair's_order": {"agree": 1, "disagree": 0}, "mean_difference": 0.366, "mean_absolute_difference_as_percent_of_the_mean_size": 17.4, "mean_absolute_difference_in_changes_between_members_as_percent_of_their_mean_size": 33.1}, "HSE06 against r²SCAN+rVV10": {"on_each_member's_sign": {"agree": 2, "disagree": 0}, "on_each_pair's_order": {"agree": 1, "disagree": 0}, "mean_difference": 0.364, "mean_absolute_difference_as_percent_of_the_mean_size": 17.3, "mean_absolute_difference_in_changes_between_members_as_percent_of_their_mean_size": 34.3}}}, {"quantity": "the mean surface stress, in N/m", "methods_and_checks": ["Single points, in VASP unless another code is named, on r²SCAN+rVV10 structures that the learned potential PET-MAD searched, at 0 K with static nuclei. One-shot HSE06 is HSE06's energy and levels on r²SCAN+rVV10's orbitals, without self-consistency. It hasn't been checked against measurements. A search with twice the effort, from another seed, found a lower form, by over 0.02 J/m², in 3 of 34 films with an ending or moved ions that keep their phase. The largest gain was 0.09 J/m², or 8% of their mean surface energy. The records give the forms so found, but a film with no such start may have missed as much."], "members": [{"member": "n = 1", "note": "The bare film that its change counts from is only metastable, 0.37 J/m² over one that has left the phase, in r²SCAN+rVV10.", "r²SCAN+rVV10": -1.0}, {"member": "n = 2", "note": "The bare film that its change counts from is only metastable, 0.37 J/m² over one that has left the phase, in r²SCAN+rVV10.", "r²SCAN+rVV10": -1.69}]}, {"quantity": "the polar shift in the film's middle, as a percentage of the crystal's", "methods_and_checks": ["Single points, in VASP unless another code is named, on r²SCAN+rVV10 structures that the learned potential PET-MAD searched, at 0 K with static nuclei. One-shot HSE06 is HSE06's energy and levels on r²SCAN+rVV10's orbitals, without self-consistency. It hasn't been checked against measurements. A search with twice the effort, from another seed, found a lower form, by over 0.02 J/m², in 3 of 34 films with an ending or moved ions that keep their phase. The largest gain was 0.09 J/m², or 8% of their mean surface energy. The records give the forms so found, but a film with no such start may have missed as much. With hydrogen on the faces, the levels depend on which of several nearly tied arrangements is lowest. In 33 of our first 94 watered films with several forms, those within 0.1 eV of each other differed by over 0.5 eV in the vacuum's step, and by up to 1.9 eV, or 30% of an ionisation energy."], "members": [{"member": "n = 1", "note": "The bare film that its change counts from is only metastable, 0.37 J/m² over one that has left the phase, in r²SCAN+rVV10.", "r²SCAN+rVV10": 104.0}, {"member": "n = 2", "note": "The bare film that its change counts from is only metastable, 0.37 J/m² over one that has left the phase, in r²SCAN+rVV10.", "r²SCAN+rVV10": 106.0}]}]}